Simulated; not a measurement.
{"material": "amorphous Si₄O₅N₂", "defect": "As in place of Si", "method": "These results are calculated by density functional theory, in the hybrid HSE06 unless a key names another functional. The film is modelled by 6 periodic cells, with no surface, which were chosen from 32 for a low energy, a wide gap and few dangling bonds. First learned NEP potentials quenched them from the melt at about 4 K/ps and a chosen density, with springs against gas molecules, and the learned PET-MAD-S 1.6 annealed those. r²SCAN then aged each by keeping whichever of over 100 local disturbances lowered it, and r²SCAN+rVV10 relaxed it to zero stress. Plain r²SCAN then relaxed its atoms once more. Each site is a random Si atom of a cell. The film only relaxes about the defect, and isn't melted or annealed with it, so an impurity that was there during growth may be bonded otherwise. Our plane-wave PAW DFT code relaxed each charge at fixed volume and spin, first in r²SCAN (500 eV) from distorted starts and from the neighbouring charges' structures, and then in HSE06 (450 eV) from the best of those, at the k-point (¼, ¼, ¼), with Γ too for the band edges. Spin–orbit coupling and zero-point motion are left out. Charged cells have Kumagai and Oba's correction, and vertical levels that of Gake et al., both in our own code, with the film's dielectric constants from perturbation theory in r²SCAN, at Γ in one to three of its cells.", "known_error": "In our tests, mostly on vacancies, H and main-group guests in oxides and nitrides, a site's thermodynamic level in HSE06 moved by 0.05 eV in VASP at the same structures (root mean square), by 0.2 in a cell four times as large, and by 0.2 with 60% more starts, which moved a mean of six sites by 0.1. Most hardly moved, and a few by 1 eV or more. Those starts moved HSE06's vertical levels by 0.4 eV, and formation energies in both HSE06 and r²SCAN by 0.2, apart from two sites in Si₃N₄. Where we compared them, HSE06's gaps of such cells lay from about 1.5 eV under measured ones (SiO₂ and AlN) to about 1 over (Nb₂O₅), so whether a level near an edge is in a real film's gap isn't settled.", "check_against_measurements": "We found no measured level of an identified defect in an amorphous nitride. In HSE06, eleven vertical levels in amorphous oxides were 0.9 eV from measured absorption, photoemission and detrapping energies (root mean square), which misses our bar of 0.6, though an absorption also has the attraction that these leave out. The error in a change was 1.2 eV, against 2.1 for predicting none. HSE06's thermodynamic levels in two silicate glasses failed against redox potentials in melts: under 80% of pairs were in order, and changes were worse than predicting none. A melt compensates each charge and these cells don't, and the errors follow the defect's charge, by about 1 eV for each unit.", "warnings": ["Some of these results are doubtful; see the notes after them."], "definitions": "A level is the Fermi level at which two relaxed charges are equal in energy, whatever barrier lies between them. A vertical level keeps the atoms of its first charge, and has no attraction between electron and hole. Each method's edges are its own highest filled and lowest empty levels of the same cell with nothing added. They can be tail states, and they and the film's own traps can lie on the miscoordinated atoms that a fast quench leaves. U is the level at which a charge gains an electron less that at which it loses one. It is given only at sites where every carrier is on or beside the defect, and the spin on the As changes in both steps with no bond between anions made or broken, so its mean needn't be the difference of the mean levels. A carrier counts as spread if under about half of it lies in a sphere of 15 atoms' volume. So small a cell can't hold a shallow, hydrogen-like state. A state with no unpaired electron is spin-restricted. Each method has its own state of each charge, which is the lowest that it found, except that one with a spread carrier has to be 0.7 eV lower to count, and one with a carrier trapped elsewhere 0.5 eV. Charges that weren't tried can be lower, as the film itself can trap further carriers. A bond is any contact within 0.45 Å of the covalent radii's sum that no third atom bridges at over 80°. Formation energies have the Fermi level at the method's own valence edge, and exchange atoms with black As and Si. They leave out what the glass itself gained, where undoing the defect shows a gain. If the As held all the change, its formal valence would be the charge plus 4. An atom's spin or share is that in its Voronoi cell.", "charges_tried": ["+1", "0", "−1"], "site": "1 of 6", "place_angstrom": [2.18, 4.1, 10.68], "bonds_of_the_Si_that_was_there_in_r2scan": "O at 1.61, N at 1.73, N at 1.75, N at 1.77 Å", "the_host_cells_atoms_by_number_of_bonds_in_r2scan": {"N": {"3": 20}, "O": {"2": 50}, "Si": {"4": 40}}, "structure_before_relaxing_made_from_the_r2scan_host": {"lattice_angstrom": [[11.574, -0.04, 0.203], [-0.044, 11.236, -0.075], [0.204, -0.074, 11.599]], "positions_angstrom": {"N1": [2.67, 6.9, 1.96], "N2": [1.54, 3.91, 9.04], "N3": [3.67, 4.65, 10.01], "N4": [10.98, 0.37, 2.3], "N5": [0.62, 5.3, 3.11], "N6": [0.27, 7.25, 7.81], "N7": [1.15, 5.14, 0.28], "N8": [6.5, 8.74, 4.16], "N9": [10.29, 5.96, 1.54], "N10": [2.75, 3.07, 4.61], "N11": [1.92, 1.65, 2.44], "N12": [7.87, 10.14, 11.27], "N13": [1.7, 2.28, 6.72], "N14": [1.36, 7.11, 5.52], "N15": [8.42, 1.54, 7.54], "N16": [3.26, 4.47, 2.18], "N17": [1.49, 9.8, 2.0], "N18": [11.43, 2.34, 4.51], "N19": [8.1, 7.32, 2.9], "N20": [2.43, 0.16, 0.03], "O21": [5.03, 6.6, 9.18], "O22": [5.14, 10.23, 11.0], "O23": [9.09, 9.21, 4.62], "O24": [10.49, 8.68, 2.41], "O25": [7.11, 7.86, 7.9], "O26": [2.79, 9.64, 9.6], "O27": [0.71, 4.52, 5.67], "O28": [4.56, 1.7, 6.12], "O29": [4.95, 10.43, 5.58], "O30": [8.1, 6.98, 5.73], "O31": [11.71, 1.29, 11.48], "O32": [6.52, 8.1, 10.41], "O33": [8.93, 1.25, 0.52], "O34": [4.67, 2.24, 2.72], "O35": [6.33, 2.94, 8.44], "O36": [5.36, 6.6, 2.75], "O37": [9.65, 4.29, 3.81], "O38": [0.66, 7.75, 0.39], "O39": [8.67, 1.97, 4.79], "O40": [6.57, 4.82, 10.17], "O41": [9.39, 6.57, 8.12], "O42": [7.19, 5.27, 7.56], "O43": [3.96, 11.08, 2.03], "O44": [6.07, 8.76, 1.37], "O45": [10.72, 8.95, 6.55], "O46": [6.19, 0.11, 3.42], "O47": [8.95, 7.99, 0.44], "O48": [11.11, 3.14, 2.02], "O49": [4.96, 9.07, 8.33], "O50": [9.83, 3.55, 6.44], "O51": [6.29, 0.99, 0.99], "O52": [2.81, 6.11, 7.8], "O53": [3.79, 3.86, 7.25], "O54": [8.78, 3.76, 8.95], "O55": [-0.03, 10.13, 4.14], "O56": [10.63, 6.48, 5.3], "O57": [3.46, 11.07, 7.55], "O58": [9.87, 8.58, 9.67], "O59": [10.29, 10.28, -0.01], "O60": [2.61, 8.63, 7.2], "O61": [1.62, 1.22, 9.22], "O62": [2.36, 2.65, 11.34], "O63": [7.38, 11.01, 5.55], "O64": [10.97, 2.32, 8.45], "O65": [6.02, 0.39, 7.92], "O66": [7.38, 1.24, 10.1], "O67": [10.99, 6.29, 10.4], "O68": [3.18, 8.76, 0.27], "O69": [9.99, 0.11, 6.04], "O70": [4.81, 6.0, 0.34], "Si71": [4.82, 0.29, 6.83], "Si72": [9.46, 7.47, 1.89], "Si73": [10.55, 7.19, 9.12], "Si74": [10.32, 9.93, 5.36], "Si75": [7.99, 6.66, 7.31], "Si76": [7.72, 0.6, 11.55], "Si77": [11.48, 6.28, 0.26], "Si78": [3.31, 2.71, 6.21], "Si79": [10.71, 4.64, 2.61], "Si80": [1.83, 5.39, 1.9], "Si81": [1.97, 8.3, 1.23], "Si82": [9.33, 9.21, 11.08], "Si83": [0.55, 5.83, 4.74], "Si84": [7.03, 1.47, 8.54], "Si85": [4.16, 6.0, 1.83], "Si86": [5.09, 5.49, 10.39], "Si87": [9.56, 2.81, 7.87], "Si88": [7.22, 4.23, 8.8], "Si89": [0.19, 1.89, 2.67], "Si90": [10.39, 0.54, 0.69], "Si91": [3.44, 9.58, 8.15], "Si92": [3.52, 10.02, 10.98], "Si93": [6.43, 7.84, 2.67], "Si94": [6.4, 9.29, 11.47], "Si95": [2.42, 0.09, 1.76], "Si96": [11.45, 9.98, 2.73], "Si97": [1.88, 7.21, 7.16], "Si98": [5.89, 7.92, 8.93], "Si99": [1.03, 2.44, 8.3], "Si100": [5.31, 0.81, 2.28], "Si101": [11.34, 7.48, 6.39], "Si102": [2.99, 4.64, 8.42], "Si103": [8.55, 0.85, 5.99], "Si104": [1.13, 3.0, 5.26], "Si105": [1.7, 1.26, 10.84], "Si106": [8.04, 8.01, 4.49], "Si107": [6.23, 10.35, 4.61], "Si108": [3.19, 2.88, 2.95], "Si109": [9.87, 3.07, 4.88], "As110": [2.18, 4.1, 10.68]}}, "gap_in_hse06_ev": 5.95, "gap_in_r2scan_ev": 4.99, "levels": [{"charges": "+1/0", "above_valence_edge_in_hse06_ev": 3.27, "below_conduction_edge_in_hse06_ev": 2.67, "above_valence_edge_in_r2scan_ev": 2.47}, {"charges": "0/−1", "above_valence_edge_in_hse06_ev": 2.73, "below_conduction_edge_in_hse06_ev": 3.22, "above_valence_edge_in_r2scan_ev": 2.16}, {"charges": "+1/−1", "above_valence_edge_in_hse06_ev": 3.0, "below_conduction_edge_in_hse06_ev": 2.95, "above_valence_edge_in_r2scan_ev": 2.32}], "vertical_levels": [{"from_charge": "+1", "to_charge": "0", "above_valence_edge_in_hse06_ev": 5.33, "below_conduction_edge_in_hse06_ev": 0.61}, {"from_charge": "0", "to_charge": "+1", "above_valence_edge_in_hse06_ev": 1.16, "below_conduction_edge_in_hse06_ev": 4.78}, {"from_charge": "0", "to_charge": "−1", "above_valence_edge_in_hse06_ev": 4.64, "below_conduction_edge_in_hse06_ev": 1.31}, {"from_charge": "−1", "to_charge": "0", "above_valence_edge_in_hse06_ev": 1.26, "below_conduction_edge_in_hse06_ev": 4.69}], "u_by_charge_in_hse06_ev": {"0": -0.54}, "states_in_hse06": [{"charge": "+1", "unpaired_electrons": 0, "lowest_of_the_charges_tried_at_fermi_levels": "below 3.00 eV", "formation_energy_in_r2scan_ev": 3.25, "correction_included_in_hse06_ev": 0.41, "bonds_of_the_added_As": "O at 1.68, N at 1.77, N at 1.78, N at 1.80 Å", "unpaired_electrons_tried_in_either_method": [0], "starts": {"HSE06": 1, "r²SCAN": 7}, "largest_force_ev_per_angstrom": 0.012}, {"charge": "0", "unpaired_electrons": 1, "carriers": "on or beside the defect", "formation_energy_in_r2scan_ev": 5.72, "bonds_of_the_added_As": "O at 1.72, N at 1.88, N at 1.89, N at 2.11 Å", "atoms_with_most_spin": [{"atom": "N7", "spin": 0.34, "from_the_added_atom_angstrom": 2.1, "bonds": "Si at 1.70, Si at 1.73, As at 2.11 Å"}, {"atom": "As110", "spin": 0.28}, {"atom": "N3", "spin": 0.18, "from_the_added_atom_angstrom": 1.9, "bonds": "Si at 1.70, Si at 1.73, As at 1.89 Å"}], "unpaired_electrons_tried_in_either_method": [1], "starts": {"HSE06": 1, "r²SCAN": 11}, "largest_force_ev_per_angstrom": 0.01, "relaxed_positions_of_atoms_that_moved_over_0.15_angstrom": {"N2": [1.72, 3.87, 8.84], "N3": [4.0, 4.4, 9.72], "N7": [0.9, 5.07, 0.52], "N13": [1.78, 2.19, 6.64], "O40": [6.75, 4.87, 10.19], "O53": [3.88, 3.91, 6.94], "O56": [10.62, 6.38, 5.46], "O70": [4.7, 5.9, 0.24], "Si78": [3.37, 2.66, 6.06], "Si86": [5.21, 5.43, 10.3], "Si102": [3.18, 4.59, 8.22], "As110": [2.32, 4.21, 10.58]}}, {"charge": "−1", "unpaired_electrons": 0, "carriers": "on or beside the defect", "lowest_of_the_charges_tried_at_fermi_levels": "above 3.00 eV", "formation_energy_in_r2scan_ev": 7.88, "correction_included_in_hse06_ev": 0.23, "bonds_of_the_added_As": "O at 1.76, N at 1.89, N at 1.90 Å", "unpaired_electrons_tried_in_either_method": [0, 2], "starts": {"HSE06": 1, "r²SCAN": 17}, "largest_force_ev_per_angstrom": 0.017, "relaxed_positions_of_atoms_that_moved_over_0.15_angstrom": {"N2": [1.81, 3.83, 8.77], "N3": [4.07, 4.35, 9.65], "N5": [0.6, 5.3, 3.34], "N6": [0.37, 7.32, 7.99], "N7": [0.59, 5.01, 0.89], "N9": [10.08, 6.07, 1.65], "N13": [1.86, 2.13, 6.62], "N14": [1.32, 7.05, 5.67], "N19": [7.96, 7.38, 2.94], "O25": [7.25, 7.91, 8.02], "O27": [0.8, 4.38, 5.82], "O35": [6.48, 3.0, 8.4], "O36": [5.28, 6.64, 2.6], "O40": [6.8, 4.85, 10.18], "O41": [9.52, 6.65, 8.12], "O42": [7.34, 5.32, 7.59], "O47": [8.82, 8.08, 0.5], "O48": [10.98, 3.0, 2.09], "O53": [3.9, 3.99, 6.83], "O54": [8.95, 3.76, 8.91], "O56": [10.6, 6.31, 5.62], "O62": [2.49, 2.62, 11.2], "O64": [11.12, 2.33, 8.29], "O70": [4.71, 5.84, 0.21], "Si72": [9.33, 7.54, 1.94], "Si77": [11.32, 6.27, 0.45], "Si78": [3.41, 2.67, 6.03], "Si79": [10.85, 4.67, 2.48], "Si80": [1.72, 5.42, 2.08], "Si83": [0.5, 5.72, 4.96], "Si86": [5.25, 5.38, 10.27], "Si88": [7.41, 4.26, 8.8], "Si99": [1.18, 2.37, 8.17], "Si101": [11.33, 7.41, 6.59], "Si102": [3.23, 4.58, 8.17], "As110": [2.4, 4.24, 10.53]}}], "notes_on_the_results": {"warnings": ["HSE06 often shares a hole between two O in silica, as at five of our six sites of Al there, where spin resonance finds it on one."]}}